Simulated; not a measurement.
{"step": "Si–O + HF → Si–F + H–O", "site": "one of the stack's own Si–O bonds", "place": "0.4 Å into the amorphous Al₂O₃ from interface 1, amorphous Al₂O₃ under amorphous SiO₂", "stack": "amorphous Al₂O₃ on amorphous SiO₂", "series": ["the reactions of one bond (at Si149–O64, one of the stack's own Si–O bonds) in a stack of amorphous Al₂O₃ on amorphous SiO₂, by the reagent", "the step X–Y + HF → X–F + H–Y (X and Y are the bond's own atoms), at the bonds of one interface in a stack of amorphous Al₂O₃ on amorphous SiO₂, at interface 1, amorphous Al₂O₃ under amorphous SiO₂"], "model": "The clean cell has 235 atoms and is 11.0 × 11.0 Å in the plane. It repeats 11 Å of amorphous Al₂O₃ and 13 Å of amorphous SiO₂, with no vacuum. The periodic stack has 11 Å of amorphous Al₂O₃ and 13 Å of amorphous SiO₂, with two abrupt interfaces and no hydrogen. Both glasses were melted and quenched together, with walls to keep their cations from mixing, on the learned potential NEP89, and then annealed on the learned potential PET-MAD, while a restraint kept the layers from polarising along the normal. This one was chosen from 8 that r²SCAN relaxed, by their energies, gaps, built-in fields and odd coordinations. r²SCAN aged it by keeping whichever of 140 local disturbances lowered it, and relaxed its atoms and its period at a fixed area. It is one model of many possible local structures.", "method": "Plane-wave PAW DFT in our DFT code, with waves that fade out about a cutoff of 510 eV and end at 561, the one k-point (¼, ¼, ¼) and 0.01 eV of Gaussian smearing. A model of springs sketched routes for this step, with its possible partners and the sides from which they meet. PET-MAD and another learned potential followed those, and proposed 2 routes. The meta-GGA r²SCAN took a single point at each one's top, and relaxed the ends of each, with all atoms free in a fixed lattice. It ran a climbing-image nudged elastic band of five inner images on 2 of them, and the one with about the lowest top is given, with a preference for the named bonds and for low ends. The screened hybrid HSE06 then relaxed that route's ends and band again. The values in the double range-separated hybrid HISS are single points on HSE06's structures. The values in r²SCAN+rVV10 and the GGA RPBE are single points on r²SCAN's structures. The periodic images of each stage's fitted dipole are removed by this study's own model of layered dielectrics. Every functional's start, top and end were solved with a search for lower electronic states. This is one step at one site of one model, and another mechanism can be lower. The energies have no vibrations, tunnelling or temperature.", "known_errors": "Against 10 measured activation energies of H₂'s reaction with dangling bonds and of the H's loss, with zero-point terms, HSE06 was 0.35 eV off on average (16% of their size). That missed our marks, but beat predicting no change between like cases. The others' mean misses were: HISS 0.36 eV (17%), r²SCAN 0.39 eV (18%). At the Si and Ge of a channel, its barriers counted from H₂ in the gas were on average 0.33 eV too low (21%), and its energies to free an H atom 0.48 eV too high (18%). Some of the measured barriers count from H₂ dissolved in the oxide, which could move that first error by 0.1 eV (6%) either way. Those are all in Si, SiGe, SiC or SiO₂, and no other material's, passivant's or step's energy was checked. In 162 cases drawn at random, a wider search from another seed found a top over 0.1 eV lower in r²SCAN for 11, by up to 1.05 eV (65% of its barrier). In 124 cases, VASP's r²SCAN barrier on the same structures differed by 0.01 eV on average (0.9%).", "notes": ["In HSE06 and r²SCAN the program warned that an end may lie above its minimum, which would make the barrier from it too low.", "In HSE06 the path dips at least 0.10 eV under its start on that side of the top, so the barrier from that dip is higher."], "conventions": "The reaction energy is the end's less the start's. Each is this route's own local minimum, with the reactants or the products side by side, and their lowest form can lie well under it. Atoms keep their numbers in the clean stack, but for added ones and the site's own H, which follow those, and z runs across the layers. Each near atom is given in one periodic image, so a bond may cross the cell's edge. An IAO charge is an atom's charge in our DFT code's intrinsic atomic orbitals.", "bonds_in_HSE06": {"broken": ["Al50–F236", "O64–Si149", "F236–H237"], "formed": ["Al11–F236", "O64–H237", "Si149–F236"]}, "barrier_eV": {"HSE06": 1.9, "HISS": 1.96, "r²SCAN": 1.94, "r²SCAN+rVV10": 1.96, "RPBE": 1.76}, "reverse_barrier_eV": {"HSE06": 0.79, "HISS": 0.84, "r²SCAN": 0.79, "r²SCAN+rVV10": 0.77, "RPBE": 0.65}, "reaction_energy_eV": {"HSE06": 1.11, "HISS": 1.12, "r²SCAN": 1.15, "r²SCAN+rVV10": 1.19, "RPBE": 1.11}, "eV over the neutral site alone and HF in the gas": {"start": {"HSE06": -0.2, "HISS": -0.22, "r²SCAN": -0.45, "r²SCAN+rVV10": -0.62, "RPBE": 0.09}, "top": {"HSE06": 1.7, "HISS": 1.74, "r²SCAN": 1.49, "r²SCAN+rVV10": 1.33, "RPBE": 1.85}, "end": {"HSE06": 0.92, "HISS": 0.9, "r²SCAN": 0.7, "r²SCAN+rVV10": 0.56, "RPBE": 1.2}}, "agreement_of_the_functionals": {"spread_of_the_barrier": "0.20 eV, or 11% of HSE06's barrier", "all_give_the_reaction_energy_one_sign": true}, "paths": {"HSE06": {"distance_along_it_angstrom": [0.0, 1.35, 2.66, 4.49, 5.67, 7.26, 8.64], "uncorrected_energy_eV": [0.0, 0.03, -0.1, 1.07, 1.9, 1.5, 1.11], "lengths_angstrom": {"Al11–F236": [4.08, 3.95, 3.78, 3.42, 3.36, 2.46, 1.87], "Al50–F236": [2.15, 2.19, 2.33, 2.92, 3.37, 4.33, 4.75], "O64–Si149": [1.68, 1.69, 1.69, 1.77, 2.34, 3.09, 3.36], "O64–H237": [3.67, 3.66, 2.85, 1.47, 0.99, 0.96, 0.97], "Si149–F236": [3.14, 3.07, 3.07, 2.26, 1.69, 1.63, 1.65], "F236–H237": [0.97, 0.95, 0.97, 0.97, 1.61, 1.75, 2.44]}}, "r²SCAN": {"distance_along_it_angstrom": [0.0, 1.49, 2.92, 4.57, 5.72, 7.39, 8.74], "uncorrected_energy_eV": [0.0, 0.02, -0.03, 1.55, 1.93, 1.53, 1.15], "lengths_angstrom": {"Al11–F236": [4.09, 4.01, 3.74, 3.42, 3.36, 2.39, 1.87], "Al50–F236": [2.12, 2.1, 2.41, 2.96, 3.34, 4.38, 4.75], "O64–Si149": [1.69, 1.69, 1.69, 1.84, 2.38, 3.12, 3.38], "O64–H237": [3.67, 3.72, 2.62, 1.27, 0.99, 0.97, 0.97], "Si149–F236": [3.13, 3.12, 2.95, 2.06, 1.69, 1.64, 1.65], "F236–H237": [0.98, 0.98, 0.95, 1.1, 1.62, 1.78, 2.42]}}}, "hydrogen's_vibrations_in_r²SCAN": {"moving_atoms_with_all_others_held": ["H237"], "harmonic_modes_per_cm": {"start": [873, 1008, 2853], "top": [770, 1135, 3235], "end": [535, 1049, 3455]}, "note": "The top's unstable mode needs atoms that are held here, so it isn't among these, and the top's zero-point term keeps a mode too many.", "zero_point_energy_to_add_eV": {"barrier": {"H": 0.025, "D": 0.018}, "reverse_barrier": {"H": 0.006, "D": 0.004}, "reaction_energy": {"H": 0.019, "D": 0.013}}}, "rates": {"about": "Estimates as (kT/h) exp(−barrier/kT), with any zero-point term above, and with no entropy or tunnelling. They are for atoms that already lie as at that end, so the supply of a reactant isn't in them. A barrier under 0.15 eV has none, nor has a path with no top between its ends, or an end that is held or that lies over a dip. The isotope ratio is from the harmonic partition functions of the modes above. An error of 0.1 eV is a factor of 18 at 125 °C, and of 6 at 400 °C.", "forward at 125 °C": {"log10_per_second": {"r²SCAN": -12.0, "r²SCAN+rVV10": -12.2, "RPBE": -9.7}, "spread_in_decades": 2.5, "rate_over_that_with_D_for_every_moving_H": 0.8}, "forward at 400 °C": {"log10_per_second": {"r²SCAN": -1.6, "r²SCAN+rVV10": -1.7, "RPBE": -0.2}, "spread_in_decades": 1.5, "rate_over_that_with_D_for_every_moving_H": 0.9}, "reverse at 125 °C": {"log10_per_second": {"HSE06": 2.8, "HISS": 2.2, "r²SCAN": 2.8, "r²SCAN+rVV10": 3.1, "RPBE": 4.6}, "spread_in_decades": 2.4, "rate_over_that_with_D_for_every_moving_H": 1.0}, "reverse at 400 °C": {"log10_per_second": {"HSE06": 7.2, "HISS": 6.8, "r²SCAN": 7.2, "r²SCAN+rVV10": 7.3, "RPBE": 8.2}, "spread_in_decades": 1.4, "rate_over_that_with_D_for_every_moving_H": 1.0}}, "electrons_in_HSE06": {"gap of amorphous Al₂O₃, eV": 5.44, "start": {"iao_charges": {"F236": -0.41, "H237": 0.46, "O64": -0.89, "Si149": 1.81}}, "top": {"iao_charges": {"F236": -0.54, "H237": 0.43, "O64": -0.78, "Si149": 1.83}}, "end": {"iao_charges": {"F236": -0.47, "H237": 0.41, "O64": -0.8, "Si149": 1.86}}}, "ends_in_HSE06": {"start": [{"atom": "F236", "bonds_angstrom": {"H237": 0.967, "Al50": 2.151}, "bond_angles_degrees": [112.0]}, {"atom": "H237", "bonds_angstrom": {"F236": 0.967}}, {"atom": "O64", "bonds_angstrom": {"Si149": 1.684, "Al11": 1.807, "Al31": 1.824}, "bond_angles_degrees": [110.0, 116.5, 131.2]}, {"atom": "Si149", "bonds_angstrom": {"O196": 1.563, "O85": 1.604, "O207": 1.621, "O64": 1.684}, "bond_angles_degrees": [104.7, 104.9, 108.4, 108.7, 109.7, 119.5]}], "end": [{"atom": "F236", "bonds_angstrom": {"Si149": 1.649, "Al11": 1.87}, "bond_angles_degrees": [136.0]}, {"atom": "H237", "bonds_angstrom": {"O64": 0.972}}, {"atom": "O64", "bonds_angstrom": {"H237": 0.972, "Al31": 1.761, "Al11": 1.86}, "bond_angles_degrees": [106.8, 115.3, 136.3]}, {"atom": "Si149", "bonds_angstrom": {"O196": 1.556, "O85": 1.587, "O207": 1.624, "F236": 1.649}, "bond_angles_degrees": [93.0, 104.5, 106.2, 107.6, 116.5, 125.1]}]}, "near_atoms_in_HSE06_angstrom": {"start": {"H237": [0.23, 1.68, 2.3], "O64": [0.73, -0.71, -0.46], "F236": [-0.09, 1.55, 1.4], "Al31": [1.26, 0.47, -1.74], "Al11": [-0.49, -2.04, -0.5], "Si149": [1.76, -0.92, 0.86], "O213": [1.29, 1.97, -0.82], "O57": [-1.86, -1.62, 0.43], "O128": [-2.74, 1.01, 0.14], "O196": [2.53, 0.42, 1.1], "O60": [-0.72, -1.96, -2.28], "O85": [0.83, -1.51, 2.02], "O207": [2.82, -2.04, 0.37], "Al50": [0.36, 3.23, 0.13], "O208": [-1.37, 3.12, -0.55], "O56": [0.51, 0.59, -3.39], "Si132": [-2.6, 2.56, 0.45], "O118": [0.58, -3.48, -0.57], "O70": [-2.06, 1.55, -2.54], "O58": [2.82, -0.17, -2.23], "Al38": [-3.25, 0.79, -1.49], "O122": [1.99, 3.13, 1.3], "O65": [-2.26, 2.87, 1.99], "Si150": [0.48, -2.91, 2.8], "O121": [-0.25, -3.95, 1.84], "O107": [0.91, 2.31, 3.57], "O219": [-0.27, 4.42, 1.5], "Si161": [2.1, 3.24, 2.92], "Al4": [4.67, -1.94, 0.47], "O171": [4.83, -1.15, 2.04], "Si140": [-0.11, 2.72, 4.81]}, "top, those over 0.1 Å from the start": {"H237": [0.0, 0.0, 0.0], "O64": [0.46, -0.61, -0.63], "F236": [0.5, 0.26, 1.51], "Al11": [-0.56, -2.15, -0.58], "Si149": [1.81, -0.78, 1.27], "O128": [-2.63, 0.96, 0.07], "O196": [2.87, 0.36, 1.01], "O60": [-0.76, -2.06, -2.34], "O85": [1.32, -1.69, 2.49], "O207": [2.67, -1.93, 0.37], "Al50": [0.46, 3.31, 0.08], "O208": [-1.28, 3.09, -0.58], "Si132": [-2.49, 2.51, 0.43], "O122": [1.91, 2.96, 1.33], "O65": [-2.0, 2.72, 1.95], "Si150": [0.59, -3.04, 3.01], "O121": [-0.17, -3.9, 1.91], "O107": [1.0, 2.18, 3.75], "Si161": [2.1, 3.04, 2.97], "Al4": [4.58, -1.86, 0.47]}, "end, those over 0.1 Å from the start": {"H237": [-0.63, 0.42, -0.46], "O64": [-0.07, -0.15, -1.0], "F236": [0.44, -1.23, 0.99], "Al31": [1.22, 0.68, -1.88], "Al11": [-0.45, -1.91, -0.52], "Si149": [2.01, -1.08, 1.47], "O213": [1.33, 2.08, -0.83], "O57": [-1.96, -1.74, 0.3], "O128": [-2.46, 0.97, 0.05], "O196": [2.41, 0.39, 1.18], "O60": [-0.7, -2.11, -2.31], "O85": [1.7, -1.67, 2.91], "Al50": [0.47, 3.44, 0.07], "O208": [-1.28, 3.18, -0.59], "O56": [0.54, 0.72, -3.55], "Si132": [-2.44, 2.53, 0.44], "O118": [0.68, -3.37, -0.54], "O122": [1.88, 2.98, 1.36], "O65": [-1.87, 2.74, 1.93], "Si150": [0.75, -3.01, 3.17], "O121": [-0.01, -3.72, 1.95], "O107": [0.93, 2.1, 3.73], "O219": [-0.18, 4.57, 1.46], "Si161": [2.06, 2.97, 2.99]}}, "other_routes_in_r²SCAN": ["Its top lies 0.09 eV under the given one's, and in it O128–H237 also breaks, O64–Si149 doesn't change as named and F236–H237 doesn't change as named."], "run_times": ["r²SCAN relaxation in our DFT code (235 atoms): 40 s on 16 vCPUs (AMD EPYC).", "r²SCAN single point with a search for lower states in our DFT code, 4 runs (235 to 237 atoms): 67 to 122 s each on 16 vCPUs (AMD EPYC).", "sketches of the reaction's routes from a model of springs: 5 s on 2 vCPUs (AMD EPYC).", "searches for saddles and their ends with a learned potential, and not DFT (237 atoms): 42 s on one shared H100.", "r²SCAN single point in our DFT code, 2 runs (237 atoms): 26 to 52 s each on 16 vCPUs (AMD EPYC, Intel Xeon).", "r²SCAN relaxation of a reaction's end in our DFT code, 4 runs (237 atoms): 148 to 253 s each on 16 vCPUs (AMD EPYC 9755, Intel Xeon).", "search of the reaction's routes with the learned potential PET-MAD (237 atoms): 1,030 s on 16 vCPUs (AMD EPYC).", "r²SCAN elastic band in our DFT code, 2 runs (237 atoms): 408 to 585 s each on 16 vCPUs (AMD EPYC).", "HSE06 relaxation in our DFT code (235 atoms): 16 s on one H200.", "HSE06 single point with a search for lower states in our DFT code (235 atoms): 25 s on one H200.", "HSE06 relaxation of a reaction's end in our DFT code, 2 runs (237 atoms): 234 to 285 s each on 16 vCPUs (Intel Xeon 6975P-C).", "HSE06 elastic band in our DFT code (237 atoms): 80 s on one H100.", "HSE06 single point with a search for lower states in our DFT code, 3 runs (237 atoms): 26 to 27 s each on one H100.", "HISS single point with a search for lower states in our DFT code, 3 runs (237 atoms): 39 to 40 s each on one H100.", "HISS single point with a search for lower states in our DFT code (235 atoms): 36 s on one H200.", "RPBE single point with a search for lower states in our DFT code, 4 runs (235 to 237 atoms): 56 to 161 s each on 16 vCPUs (AMD EPYC, Intel Xeon).", "r²SCAN+rVV10 single point with a search for lower states in our DFT code, 4 runs (235 to 237 atoms): 77 to 134 s each on 16 vCPUs (AMD EPYC, Intel Xeon).", "r²SCAN displacements of hydrogen in our DFT code, 3 runs (237 atoms): 79 to 205 s each on 16 vCPUs (AMD EPYC, Intel Xeon)."]}